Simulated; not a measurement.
{"formula": "Na3Tl3VBr8", "space_group": "R-3m", "property": "magnetocrystalline anisotropy and orbital moments", "method": {"name": "r²SCAN with spin–orbit coupling, in the projected form, by second variation", "program": "dft", "known_error": "On insulators with first-row d³ or high-spin d⁵ ions in our tests, it missed the measured anisotropy by up to 0.35 meV per magnetic atom. On eight of those in the DFT code, second variation missed by up to 0.13 meV, which was half of that crystal's measured value, and gave the wrong sign for one with a tiny anisotropy. r²SCAN has no unique form for spins that can tilt. On 60 random magnets with small cells, in the DFT code but with older PAW data and coarser k-meshes, the spin–orbit part in its multicollinear form, which we trust less, differed from the projected form's by a median of 21%, and had the other sign for 6. In the projected form, second variation came within 10% of self-consistent runs for 56 of the 58 of those that had both."}, "notes": ["These values belong to the calculated collinear order, which may well not be the real one, and another order would have others.", "With so heavy an element, second variation can be a third off a self-consistent result.", "The anisotropy is for 0 K, and includes the dipolar energy. We haven't tested the orbital moments against measurements.", "The remaining notes are on the crystal's structure and ground state.", "In our tests on five chlorides and bromides, the gap in r²SCAN with a U was up to 1.5 eV too narrow.", "With spin–orbit coupling a gap in r²SCAN+U+rVV10 is usually too narrow, so it needn't be nearer the real one than the gap without.", "r²SCAN+U+rVV10 can choose the wrong magnetic order, or give one to a crystal that really has none."], "caution": "Some of these results are doubtful; see the notes after them.", "structure": {"cell": {"a": 8.411, "c": 23.015}, "sites": [["Na", "9d", 0.5, 0, 0.5], ["Tl", "9e", 0.5, 0, 0], ["V", "3b", 0, 0, 0.5], ["Br", "6c", 0, 0, 0.2378], ["Br", "18h", 0.153, 0.847, 0.566]], "relaxed_in": "r²SCAN+U+rVV10 (U = 1 eV on V)", "starting_structure": "a calculated one from the Alexandria database"}, "values": {"anisotropy_constant_MJ_per_m3": -0.011, "anisotropy_energy_meV_per_magnetic_atom": -0.032, "easy_plane_at_right_angles_to": "c", "direction_is_clear_of_the_known_error": false, "spin_magnetisation_T": 0.07, "orbital_moments_μB": {"spins along c": {"V": -0.01}, "spins along a": {"V": -0.013}}}, "ground_state": {"method": "r²SCAN+U+rVV10", "program": "dft", "energy_above_hull_meV_per_atom": 42, "magnetic_order": "ferromagnetic", "kind_of_order_is_decided_in_this_method": false}, "notes_on_the_results": {"notes": ["Spin–orbit coupling is added to the collinear state by second variation. In r²SCAN the spin moments within atomic spheres are V 2.61 μB. This calculation leaves out the U, so its moments and gap differ from the ground state's. Without spin–orbit coupling, and on a rough k-mesh, the gap is about 1.9 eV.", "The spins come out lying in the plane at right angles to c. Along c they cost 0.0325 meV per magnetic atom more, so K = −0.0111 MJ/m³. K is less than semilocal functionals usually miss by in an insulator, so which direction is easier isn't settled.", "In meV per magnetic atom, the energy along a less that along c is made of −0.0320 from spin–orbit coupling in second variation and −0.0005 from the dipolar fields between the atoms (without a sample's shape). Half the change in each element's spin–orbit energy is Na +0.0000, Tl −0.0256, V −0.0132, Br −0.0014. That splits what two elements cause together equally between them, and would add up to the first part if second order were exact.", "Orbital moments are means over a site's atoms, projected on orthogonalised (Löwdin) atomic orbitals, in second variation, and positive where parallel to the atom's spin.", "The anisotropy field 2|K|/M would be 0.374 T, but no field, magnetic hardness or energy product is given as a value, since K's sign isn't settled.", "The dipolar part is summed over the spin density of the run without spin–orbit coupling. It leaves out each atom's field on itself, taking an atom to be all the points that lie nearest to it. With touching spheres as the atoms, it would be +0.0001 meV per magnetic atom, in place of −0.0005.", "In its projected form, r²SCAN sees the spin density only along the direction that is being tested, so a tilt of the spins away from that direction has no exchange field.", "The finest k-mesh has 200 points, with a smearing of 0.05 eV. The directions are compared by their free energies at that smearing. The PAW data and the cutoff, of 429 eV, are the defaults of the DFT code.", "The remaining notes are on the crystal's structure and ground state.", "The magnetic order is undecided, since the lowest states are too close to rank with confidence. The spins lie 8.4 Å or more apart and hardly couple, so they would be paramagnetic at all but the lowest temperatures."]}, "run_times": {"this_property": ["r²SCAN single point (15 atoms, 25 k-points, spin-polarised): 12 s on 4 vCPUs (Intel Xeon).", "NumPy and SciPy, dipolar sum over the spin density: 15 s on 4 vCPUs (Intel Xeon).", "r²SCAN single point with force-theorem magnetic anisotropy, continued from the converged state, 2 runs (15 atoms, 25 k-points, spin-polarised): 36 s and 77 s (200-point k-mesh for the non-self-consistent bands) on 4 vCPUs (Intel Xeon).", "Together these used 9.3 vCPU-minutes."]}}